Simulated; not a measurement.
{"property": "capture of carriers at a defect's level", "host": "bixbyite Y₂O₃", "formula": "Y2O3", "space_group": "Ia-3", "defect": "Hf on a site of Y", "symbol": "Hf_Y", "level": "(0/-1)", "lies_on": "site 1 of Y's 2 kinds (6 O at a mean 2.28 Å in the crystal)", "method": "Every value is calculated by DFT, and not measured, in our plane-wave PAW DFT code. Each is under its method's name: the screened hybrid HSE06; DD-r²SCAN, which is r²SCAN with a share of 1/ε∞ = 0.267 of unscreened exact exchange; the middle-range hybrid HISS; or plain r²SCAN, whose gap is too narrow. The cell has 160 sites, on r²SCAN's lattice, with one mean-value k-point and smooth cutoffs centred on 510 eV (HSE06 and HISS) and 540 eV (DD-r²SCAN and r²SCAN). Each charge's start came from a search of many sites, shapes and spins in r²SCAN and HSE06, on an earlier build. HSE06 relaxed those starts. To find two states that a downhill path joins, one charge's structure is then given the other charge and relaxed. Each method relaxed both states at those spins, and followed each along the line through the minima, with closed shells kept unpolarised. Lower electronic states were searched for at both minima's structures, and not at the other points. The points take a looser SCF tolerance than the default, which moved a test's energy by under 0.2 meV. Where the carrier leaves its orbital on the defect, the difference of the two curves is extended as a straight line. Levels have Kumagai and Oba's correction (Phys. Rev. B 89, 195205), and count from that method's own band edges. The ions beyond the cell are added, as a second vibration that a point charge displaces, to the relaxation energies, Huang–Rhys factors, light, barriers and cross-sections. Cross-sections follow Alkauskas, Yan and Van de Walle (Phys. Rev. B 90, 075202), on each method's anharmonic curves. All take HSE06's electron–phonon coupling with the bands within 26 meV of the edge, uncorrected for the cell's charge, and a point charge's Sommerfeld factor at HSE06's harmonic mean mass. That analysis is by our own code. There is no spin–orbit coupling, dispersion term, vibrational entropy or narrowing of the gap by vibrations.", "lab_check": {"result": "This kind missed most of the marks that were set before it was compared with measurements. Only its levels passed. The figures are HSE06's, mostly for Si, Ge and GaN, and no gate oxide or silicon nitride was checked.", "levels": "Passed in HSE06 and DD-r²SCAN, and missed in the other two. 55 of 57 were found, and missed by 0.13 eV on average (10% of the gap), and by up to 0.67. DD-r²SCAN's missed by 0.13, HISS's by 0.18 and r²SCAN's by 0.28. Differences within a host missed by 0.14 eV, which is 90% of their mean size, though those over 0.2 eV had the right sign in 93% of pairs. The only three in oxides (Ga₂O₃ and ZnO) were all about 0.4 eV too shallow (34 to 71% of their depth). HSE06's gaps of GaN and AlN are 8% too narrow, and the other hybrids' 5 to 16% too wide. Oxides' gaps may be further off.", "relaxation_energies": "Missed. 20 were too large by 0.17 eV on average (53% of the measured mean), as an offset and not a factor, and the other hybrids' were larger still. In GaN about 0.07 eV of that comes from how the measured ones are defined. Changes within a host were good to 28%, and those over 0.1 eV had the right sign in 96% of pairs. Ten phonon energies were 37% too low, largely as they leave out the ions beyond the cell.", "light": "Missed. All 16 energies were too low, by 0.45 eV on average (17%; DD-r²SCAN's missed by 12% and HISS's by 11%) and by up to 1.3 in ZnO, though changes over 0.2 eV within a host all had the right sign. Ten widths in GaN were within 11% on average, but their order was unreliable.", "cross_sections": "Missed badly. 30 of 44 got a value. The 16 that release under three times their relaxation energy were off by a median factor of 10, and by up to 10⁵. The other 14 were off by a median factor of about 6,000, and by up to 10¹⁰ or more, nearly all too low, as were all 7 at attractive centres.", "barriers": "Missed. The cross-sections' own had a value for only 11, which missed by 0.02 eV on average, or as much as their size. Of the 16 classical barriers on the curves, 8 were under 0.1 eV, and the rest were 0.12 to 2.3 eV. So a high barrier or a small cross-section here doesn't show that the real capture is slow."}, "known_error": "A random sample, of 69 levels of 25 defects, was repeated in HSE06 in a cell about twice as large, at one k-point. In gaps over 2 eV the levels moved by 0.3% of the gap on average, the relaxation energies by 1.5% of their mean and the barriers by 5% of theirs. In narrower gaps those were 1.3%, 7% and 27%, the last mostly in a few cases. Cross-sections typically moved under twofold, but at worst by over 10⁵ (in Ge). By the later, fuller set of those repeats, about one in nine distances between the minima, and one in seven Huang–Rhys factors, moved by 10% or more. Searching 26 crossings in all coordinates changed their barriers by about 20% of their mean, and lowered 5 by over 0.1 eV. In a small cell, VASP's HSE06 repeated 172 sums of the two relaxation energies to 0.3% of their mean in the wider gaps, and to 0.5% in the narrower. In one more it ended in another electronic state, and was 55% higher. A barrier that rests on an extended curve is rough. Searching 61 defects again, with three times the random moves, found a lower state at 7 of their 183 stable charges (4%).", "definitions": "Q is the mass-weighted distance along the straight line from the higher charge's minimum (x = 0) to the lower's (x = 1). A charge's relaxation energy is its energy at the other's structure above its own minimum. Its phonon energy is from the cell's curvature along Q about that minimum, and its Huang–Rhys factor counts the phonons in its relaxation. A barrier on the curves is the least classical energy at which the two states meet, with the carrier at its band's edge. Tunnelling or a crossing off the line can make a real activation energy far lower, and a repulsive centre's field adds to it. Marcus's is (released − λ)²/4λ, for the mean relaxation energy λ, where the two are within twofold. A capture is inverted if it releases more than the final charge's relaxation energy. Light's energies are vertical ones, between the level and that band's edge. They're given where they lie in the gap and both charges keep the carrier on the defect, and don't show that it glows. A width is at half height, for a Gaussian. It takes one vibration along the line for all those in the cell, and so is narrower than they would give wherever soft and stiff ones both take part. A cross-section is for direct capture by many phonons alone, into one final structure, and is the coefficient over √(3kT/m), with the density-of-states mass. It leaves out capture through excited or hydrogen-like states, other vibrations, Auger capture and light, so a real one can be far larger. The carrier is taken to be in its band, though many oxides trap holes by themselves. A host's atom between the sites, with an empty site beside it, has sometimes just swung aside by about 1 Å, with its bonds whole. A small v is a vacancy.", "notes_with_values_in_HSE06_unless_they_name_another_method": ["In this host HSE06 traps a hole with no defect, about 0.13 eV from its band's edge. So a defect binds one only by as much as its level is deeper than that.", "Some of these results are doubtful; see the notes after them."], "band_gap_eV": {"HSE06": 5.66, "DD-r²SCAN": 6.82, "HISS": 6.42, "r²SCAN": 4.67}, "level_above_valence_band_eV": {"HSE06": 5.6, "DD-r²SCAN": 6.45, "HISS": 6.36, "r²SCAN": 4.84}, "distance_between_the_minima_u½Å": {"HSE06": 2.17, "DD-r²SCAN": 2.16, "HISS": 2.16, "r²SCAN": 1.92}, "longest_move_of_an_atom_Å": {"HSE06": 0.12, "DD-r²SCAN": 0.11, "HISS": 0.11, "r²SCAN": 0.1}, "part_of_each_relaxation_energy_from_ions_beyond_the_cell_eV": 0.29, "states": [{"charge": 0, "net_spin_μB": 1, "structure_in_HSE06": "One Hf lies on a 6-fold site of Y, with 6 O at 2.06 to 2.14 Å.", "relaxation_energy_eV": {"HSE06": 0.91, "DD-r²SCAN": 0.96, "HISS": 0.97, "r²SCAN": 0.77}, "phonon_energy_meV": {"HSE06": 33, "DD-r²SCAN": 35, "HISS": 35, "r²SCAN": 33}, "Huang_Rhys_factor": {"HSE06": 23.0, "DD-r²SCAN": 23.0, "HISS": 23.0, "r²SCAN": 19.0}}, {"charge": -1, "net_spin_μB": 0, "structure_in_HSE06": "One Hf lies on a 6-fold site of Y, with 6 O at 2.03 to 2.15 Å.", "relaxation_energy_eV": {"HSE06": 0.69, "DD-r²SCAN": 0.77, "HISS": 0.74, "r²SCAN": 0.52}, "phonon_energy_meV": {"HSE06": 31, "DD-r²SCAN": 32, "HISS": 32, "r²SCAN": 28}, "Huang_Rhys_factor": {"HSE06": 17.0, "DD-r²SCAN": 19.0, "HISS": 18.0, "r²SCAN": 12.0}}], "electron_capture": {"reaction": "Hf_Y(0) + e⁻ → Hf_Y(-1)", "centre": "neutral", "energy_released_eV": {"HSE06": 0.06, "DD-r²SCAN": 0.36, "HISS": 0.06, "r²SCAN": -0.17}, "barrier_on_the_curves_eV": {"DD-r²SCAN": 0.07}, "Marcus's_barrier_eV": {"HSE06": 0.17, "DD-r²SCAN": 0.07, "HISS": 0.18, "r²SCAN": 0.26}, "absorbed_light_that_frees_the_carrier_eV": {"HSE06": 0.97, "DD-r²SCAN": 1.32, "HISS": 1.03, "r²SCAN": 0.6}, "direct_multiphonon_cross_section_at_300_K_cm²": {"HSE06": 1.8e-16, "DD-r²SCAN": 1.4e-14, "HISS": 9e-17, "r²SCAN": 2.9e-18}, "its_range_among_the_hybrids_in_decades": 2.2, "in_HSE06": {"coupling_eV_per_u½Å": 0.12, "coupling_taken_at": "Hf_Y(-1)", "Sommerfeld_factor_at_300_K": 1.0, "coefficient_at_300_K_cm³_per_s": 3e-09, "cross_section_cm²": {"150 K": 7e-18, "450 K": 8e-16}, "its_activation_energy_near_300_K_eV": 0.11}}, "hole_capture": {"reaction": "Hf_Y(-1) + h⁺ → Hf_Y(0)", "centre": "attractive", "energy_released_eV": {"HSE06": 5.6, "DD-r²SCAN": 6.45, "HISS": 6.36, "r²SCAN": 4.84}, "barrier_on_the_curves_eV": {"HSE06": "over 2.5", "DD-r²SCAN": "over 2.5", "HISS": "over 2.5", "r²SCAN": "over 2.5"}, "Marcus's_barrier_eV": {"HSE06": "over 2.5", "DD-r²SCAN": "over 2.5", "HISS": "over 2.5", "r²SCAN": "over 2.5"}, "emitted_light_eV": {"HSE06": 4.68, "DD-r²SCAN": 5.5, "HISS": 5.39, "r²SCAN": 4.07}, "its_width_at_0_K_eV": {"HSE06": 0.49, "DD-r²SCAN": 0.5, "HISS": 0.51, "r²SCAN": 0.47}, "doubts_on_the_cross_section": "In HSE06 the capture releases over three times its relaxation energy, where one vibration gives far too little, and other routes usually take over. An attractive centre often captures much faster through its hydrogen-like states.", "direct_multiphonon_cross_section_at_300_K_cm²": {"HSE06": "under 1e-24", "DD-r²SCAN": "under 1e-24", "HISS": "under 1e-24", "r²SCAN": "under 1e-24"}, "in_HSE06": {"coupling_eV_per_u½Å": 0.0094, "coupling_taken_at": "Hf_Y(-1)", "Sommerfeld_factor_at_300_K": 20.0}}, "agreement_between_methods": {"the_level_lies": {"in the gap's upper half": "HSE06, DD-r²SCAN and HISS", "outside the gap": "r²SCAN"}, "the_lower_barrier_on_the_curves_is": {"the electron's": "HSE06, DD-r²SCAN, HISS and r²SCAN"}, "the_electron's_capture_is": {"not inverted": "HSE06, DD-r²SCAN, HISS and r²SCAN"}, "the_hole's_capture_is": {"inverted": "HSE06, DD-r²SCAN, HISS and r²SCAN"}, "range_of_λ_among_the_hybrids_as_percent_of_its_mean": 8}, "atoms_in_HSE06": {"orbital_that_takes_the_carrier": "By Löwdin's projections at x = 0.5 and one k-point, which can make like atoms differ, it has 20% on Y1 (mostly d), 19% on Y2 (mostly d), 17% on Y4 (mostly d) and 17% on Y3 (mostly d), and 9% on the half of the atoms that is furthest from the defect.", "bonds_and_near_distances_that_change_most_Å_from_0_to_-1": ["Y4–O12 2.382 → 2.549", "Y1–O9 2.361 → 2.528", "Y2–O7 2.377 → 2.522", "O11–Y4 2.382 → 2.436", "Y3–O10 2.333 → 2.383", "O8–Y3 2.364 → 2.414"], "columns": "atom | place at x = 0, in Å from the defect's middle | move to x = 1, in Å | moments at x = 0 and 1, in μB", "nearest_atoms": ["Hf1 | 0.00 0.00 0.00 | 0.00 -0.01 0.00 | 0.01 0.00", "O1 | 0.86 1.31 1.34 | -0.05 -0.05 0.02 | 0.03 0.00", "O2 | 1.31 0.93 -1.38 | -0.01 -0.01 0.01 | 0.00 0.00", "O3 | 1.39 -1.33 0.91 | 0.00 -0.01 0.00 | 0.00 0.00", "O4 | -1.40 1.32 -0.92 | -0.01 -0.01 -0.01 | 0.00 0.00", "O5 | -1.33 -0.93 1.40 | -0.01 -0.02 0.00 | 0.00 0.00", "O6 | -0.93 -1.40 -1.32 | -0.02 -0.01 0.00 | 0.00 0.00", "Y1 | 2.58 2.36 0.11 | -0.06 0.05 0.07 | 0.20 0.00", "Y2 | 0.07 2.74 2.96 | 0.07 0.06 -0.04 | 0.19 0.00", "O7 | -1.37 1.06 3.82 | -0.02 -0.04 0.02 | 0.01 0.00", "O8 | -1.36 4.21 -1.48 | 0.00 -0.02 0.00 | 0.00 0.00", "O9 | 4.22 1.51 -1.37 | 0.05 -0.03 -0.03 | 0.01 0.00", "Y3 | 0.08 5.25 0.08 | 0.04 -0.05 0.05 | 0.15 0.00", "Y4 | 2.95 5.23 2.59 | -0.05 -0.08 -0.06 | 0.17 0.00", "O10 | -1.47 6.69 1.06 | 0.00 0.00 0.02 | 0.00 0.00", "O11 | 4.27 6.80 1.37 | 0.00 -0.01 -0.01 | 0.00 0.00", "O12 | 3.82 6.70 4.26 | 0.02 0.03 0.04 | 0.00 0.00"]}, "curves_in_HSE06": {"columns": "x | Q in u½Å | the cell's energy in eV above its own minimum, of Hf_Y(0) | of Hf_Y(-1). Brackets mark a point that the curve leaves out, as one charge's electrons are changing their state there or before it, and a dash one that wasn't obtained.", "points": ["-2.61 | -5.65 | (2.880) | –", "-1.99 | -4.32 | (1.365) | –", "-0.99 | -2.14 | 0.533 | (0.875)", "-0.47 | -1.02 | 0.139 | (0.666)", "0.00 | 0.00 | 0.000 | 0.396", "0.25 | 0.54 | 0.039 | 0.247", "0.50 | 1.08 | 0.155 | 0.119", "0.75 | 1.63 | 0.349 | 0.031", "1.00 | 2.17 | 0.619 | 0.000", "1.53 | 3.32 | 1.446 | 0.158", "2.03 | 4.40 | 2.530 | 0.611", "2.54 | 5.51 | 3.962 | 1.408", "3.07 | 6.65 | 5.790 | 2.608"]}, "host_crystal": {"primitive_cell_Å": ["5.3045 5.3045 5.3045", "5.3045 -5.3045 -5.3045", "-5.3045 5.3045 -5.3045"], "supercell_matrix": [[-1, 1, 0], [0, -1, 1], [1, 2, 1]], "nearest_image_Å": 15, "means_over_directions_in_r²SCAN": {"optical_permittivity": 3.75, "static_permittivity": 12.8, "mean_longitudinal_optical_phonon_meV": 74}, "masses_of_one_band_and_valley_in_HSE06": {"electron": {"density_of_states": 0.52, "harmonic_mean": 0.52}, "hole": {"density_of_states": 2.9, "harmonic_mean": 2.5}}}, "notes_on_the_results": {"notes_with_values_in_HSE06_unless_they_name_another_method": ["This Hf_Y(-1) lies 0.15 eV above the lowest that was found at that charge, which lies on site 2 of Y's 2 kinds (6 O at a mean 2.28 Å in the crystal). The level between the two charges' lowest states, which needs a change of site, is at 5.45 eV from the valence band's edge.", "At the other charge's structure Hf_Y(-1) has a lower electronic state than the one whose values are given: by 0.11 eV in HSE06 (net spin 0 μB), 0.17 eV in DD-r²SCAN (net spin 0 μB), 0.15 eV in HISS (net spin 0 μB) and 0.13 eV in r²SCAN (net spin 0 μB).", "In r²SCAN the level lies outside the gap, so one of the two charges would give up its carrier to a band.", "With no defect, this host traps electrons in HSE06, and this level is little deeper than that, if at all. "]}, "run_times": ["HSE06 relaxation and search for lower electronic states in our DFT code, 4 runs (160 atoms): 36 to 42 s each on one H100.", "HSE06 in our DFT code: both charges' relaxations, the points of both curves, and the searches for lower electronic states (160 atoms): 347 s on one H100.", "HSE06 relaxation of the perfect supercell, and band edges in the primitive cell, in our DFT code (160 atoms): 20 s on one H200.", "HSE06 electron–phonon couplings with the band edges in our DFT code (160 atoms): 140 s on one H100.", "DD-r²SCAN in our DFT code: both charges' relaxations, the points of both curves, and the searches for lower electronic states (160 atoms): 441 s on one H100.", "DD-r²SCAN relaxation of the perfect supercell, and band edges in the primitive cell, in our DFT code (160 atoms): 20 s on one H200.", "HISS in our DFT code: both charges' relaxations, the points of both curves, and the searches for lower electronic states (160 atoms): 387 s on one H100.", "HISS relaxation of the perfect supercell, and band edges in the primitive cell, in our DFT code (160 atoms): 37 s on one H200.", "r²SCAN in our DFT code: both charges' relaxations, the points of both curves, and the searches for lower electronic states (160 atoms): 1,841 s on 32 vCPUs (AMD EPYC 9755).", "r²SCAN relaxation of the perfect supercell, and band edges in the primitive cell, in our DFT code (160 atoms): 18 s on 32 vCPUs (AMD EPYC)."]}